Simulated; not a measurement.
{"formula": "Fe5Co6Si", "space_group": "Immm", "property": "orbital make-up of the electronic states", "method": {"name": "r²SCAN, with Löwdin's projections of the states", "program": "our DFT code", "known_error": "In our tests on 61 crystals, our DFT code and VASP agreed within 0.05 eV on a centre and 1 point on a share nine times in ten, but another choice of orbitals often changes a share by 10 to 60% of itself, and typically moves a centre by 0.1 eV, or by 0.3 for an early metal's d and 0.7 for a metal's p."}, "notes": ["Our DFT code projects the states on free atoms' orbitals, made orthogonal by Löwdin's method, and our own script averages over energy, so counts and shares are approximate.", "A shell's centre is the mean energy of the middle 80% of its filled states, over all its element's atoms, and its marks are the means around their 10% and 90% points. Its count includes its share of the bonds, so a formally empty shell has one too.", "Energies are from the Fermi level, and states are counted down to −12 eV, or −17 for Si 3p. A shell may have gaps between its marks, so its centre is a mean and needn't be a level. Weight in a distant band can pull a mark far out, and the centre too.", "Densities of states are of both spins, and are converged to about 5%, except beside narrow peaks and in dips. Those at the Fermi level are averaged over about 0.1 eV, so beside a steep edge they take in its tail.", "The rest of the states lies in shells that aren't named, such as most elements' outer s, or in no orbital, as between the atoms. Most metals' empty p shells aren't projected on, so their neighbours' counts and shares take in part of that weight.", "The remaining notes are on the crystal's structure and ground state.", "r²SCAN puts the magnetic metals Cr, Fe and Co too low in energy beside many of their compounds, so one that has been made can seem unstable, most of all where that element is among its competing phases.", "r²SCAN can give a metal moments that are too large, or that the real one lacks, and can choose the wrong order."], "structure": {"cell": {"a": 3.999, "b": 5.653, "c": 12.004}, "sites": [["Fe", "2a", 0, 0, 0], ["Fe", "4i", 0, 0, 0.3333], ["Fe", "4j", 0.5, 0, 0.1668], ["Co", "4h", 0, 0.2485, 0.5], ["Co", "8l", 0, 0.2503, 0.1664], ["Si", "2d", 0.5, 0, 0.5]], "relaxed_in": "r²SCAN", "starting_structure": "a calculated one from the Alexandria database"}, "values": {"filled_shells": {"Fe 3d": {"electrons_per_atom": 6.6, "centre_eV": -3.66, "lower_mark_eV": -5.6, "upper_mark_eV": -1.9}, "Co 3d": {"electrons_per_atom": 7.8, "centre_eV": -2.96, "lower_mark_eV": -5.1, "upper_mark_eV": -1.4}, "Si 3p": {"electrons_per_atom": 3.4, "centre_eV": -4.91, "lower_mark_eV": -7.4, "upper_mark_eV": -1.4}}, "states_at_the_fermi_level_per_eV_per_atom": 0.29, "mean_states_per_eV_per_atom_in_ranges_from_the_fermi_level": {"−1.5 to 0 eV": 0.42, "−0.3 to 0 eV": 0.21, "0 to 0.3 eV": 0.49, "0 to 1.5 eV": 1.11}, "shares_at_the_fermi_level_percent": {"Fe 3d": 46, "Co 3d": 24, "Si 3p": 7, "the rest": 24}, "states_at_the_fermi_level_per_eV_per_atom_of_its_element": {"Fe 3d": 0.31, "Co 3d": 0.14, "Si 3p": 0.23}}, "ground_state": {"method": "r²SCAN", "program": "our DFT code", "energy_above_hull_meV_per_atom": 13, "magnetic_order": "ferromagnetic"}, "notes_on_the_results": {"notes": ["Within 1.5 eV of the Fermi level the density of states, per eV and atom and averaged over about 0.1 eV, is highest (1.93) at +1.35 eV. Within 1.5 eV of the Fermi level it is lowest (0.16) at −0.55 eV."]}, "run_times": {"this_property": ["Our DFT code, r²SCAN single point with density of states (12 atoms, 9×9×9 k-mesh, 17×17×17 k-mesh for the density of states, spin-polarised): 2.6 min on 16 vCPUs (AMD EPYC)."]}}